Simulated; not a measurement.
{"material": "Hf0.5Zr0.5O2 with Mo on 12.5% of the cation sites and compensating vacancies on 6.25% of the cation sites, stress-free", "series": ["Hf0.5Zr0.5O2 with 2n Mo on cation sites and n cation vacancies, in a cell of 32 formula units, stress-free: the number n changes", "Fluorite oxides with 4 Mo on cation sites and 2 cation vacancies, in a cell of 32 formula units, stress-free: the host changes"], "method": "Plane-wave PAW DFT in our DFT code, with static nuclei, in a neutral periodic cell of 32 formula units, Zr14Hf12Mo4O64. Structures were searched with the learned potential PET-MAD, which also proposed the steps, and relaxed on r²SCAN+rVV10's forces at the k-point (¼, ¼, ¼). Values in r²SCAN, PBEsol and LDA are each relaxed again in that functional, on its own lattice, and HSE06's are single points on the r²SCAN+rVV10 structures. Energies, gaps and charges are taken on four k-points that include Γ, after a search for lower electronic states, which also tries spin in the main method, and in the others if the gap is narrow. A gap is between the last filled and the first empty level there, a defect's included. The smooth cutoff is centred at 570 eV, or 510 eV in HSE06. The cell's edges are free and its angles held. The polar phase's long axis is a, its polar and spacer layers alternate along b, and its polar axis is c. Space groups are those of the pure oxides. The starting state was tested for a plateau by relaxing its atoms further, towards 0.001 eV/Å, and then its cell if they moved, and any fall of over 0.5 meV per formula unit was kept. The reversed states and any minimum on a route weren't tested so. The cations are in one fixed quasi-random arrangement. Coordinations are Hoppe's effective ones, with their weighted bond lengths. The dopants' and vacancies' sites aren't searched again in the reversed state, so it can differ in energy. Uniform reversal is a climbing elastic band on which the rows of anions along c are held in step, as is the ions' net shift along a and b. The atoms are otherwise free. A barrier is its top over the starting state. That top wasn't tested for a second unstable direction, so a lower way may lie beside it. The polarisation is half the charge that a reversal moves along c, by Berry phases. Those phases, and the images' and the reversed state's energies, are at (¼, ¼, ¼). The steepest slope is the field along c at which the band's own path would run downhill throughout. Nothing is relaxed in a field, so it only estimates the intrinsic coercive field. Real films switch by nuclei and moving walls, at lower fields. The free path holds no atoms, and its barrier depends on the cell's size. It was searched with PET-MAD, on which its way between the saddles rests. The other methods have only the saddle that is highest in the main one.", "known_errors": ["The checks against measurements give mean differences, for r²SCAN+rVV10 unless another method is named. Our marks were set beforehand. A value's is in brackets, and changes between compositions or stresses have to be within 50% of their size, with 80% going the right way.", "The polarisation by the tetragonal route, against spontaneous ones inferred from Y-doped HfO2 films: 12% off on 3 values (mark 20%). This met our marks.", "That polarisation, against √3 times the remanent one of (111) HfO2 films with Ce, Y or Zr: 2.1 times as large on 5 values (mark 20%); the changes are 46% off; 2 of 2 go the right way. This missed our marks. A remanent value counts only the part of a film that is polar and switches.", "The steepest slope of a uniform reversal's energy against its polarisation, on the route where it's least, against the coercive fields along c of (111) HfO2 films with Ce, Y or Zr: 7.7 times as large on 5 values (mark 50%). This missed our marks. Films switch by nuclei and moving walls.", "Barriers have no measured values. Other dopants weren't checked, nor the effects of vacancies or strain.", "VASP's r²SCAN+rVV10 differs by 4% on 22 barriers (of 74 meV per formula unit on average).", "In undoped crystals, on 24 barriers (of 106 meV per formula unit on average), the differences from the RPA are 5% for r²SCAN+rVV10, 7% for r²SCAN, 5% for PBEsol, 9% for LDA and 12% for HSE06.", "The free path is searched twice, the second time harder, and the lower sound one is kept. ", "Our DFT code warns that the Berry phases' mesh is coarse, but 2×2×4 k-points changed 15 polarisations by 0.3% at most.", "Another quasi-random arrangement of the dopants changed 48 uniform barriers by 11% on average, and 37 meV per formula unit at most."], "starting_state": {"r²SCAN+rVV10": {"a_b_c_A": [5.403, 4.989, 5.089], "volume_per_cation_site_A3": 34.29, "by_element": {"Mo": {"coordination": 5.2, "bond_A": 1.881, "bader_charge_e": 2.88}, "Hf": {"coordination": 6.2, "bond_A": 2.109, "bader_charge_e": 2.72}, "Zr": {"coordination": 6.1, "bond_A": 2.116, "bader_charge_e": 2.69}, "O": {"coordination": 2.8, "bond_A": 2.06, "bader_charge_e": -1.28}}, "mean_anion_shifts_from_fluorite_A": {"tetragonal_along_a": 0.434, "polar_along_c": 0.183, "antipolar_along_c": 0.305}}, "gap_eV": {"r²SCAN+rVV10": 2.1, "HSE06": 3.1}}, "uniform_reversal": {"by the tetragonal structure": {"motion": "The threefold oxygens go back through their fluorite sites, and the same layers end polar.", "barrier_meV_per_formula_unit": {"r²SCAN+rVV10": 61.1, "r²SCAN": 73.6, "PBEsol": 59.5, "LDA": 51.2, "HSE06": 78.4}, "polarisation_uC_per_cm2": {"r²SCAN+rVV10": 35.4, "r²SCAN": 31.1, "PBEsol": 36.3, "LDA": 51.5}, "steepest_slope_as_a_field_there_and_back_MV_per_cm": {"LDA": [22.1, 15.5]}, "reversed_state's_energy_meV_per_formula_unit": {"r²SCAN+rVV10": 20.8, "r²SCAN": 27.2, "PBEsol": 19.8, "LDA": 16.5}, "no_field": "In r²SCAN+rVV10, r²SCAN and PBEsol the band takes another way, or is too irregular for one.", "r²SCAN+rVV10": {"tetragonal_minimum": "a distorted one, in which only 35% of the Hf and Zr that could have eight bonds keep them", "anions'_mean_travel_against_the_cations_A": 0.399, "effective_charge_of_an_anion_over_that_travel_e": -1.9, "images": {"charge_switched_uC_per_cm2": [0.0, 4.7, 9.5, 15.2, 21.7, 29.7, 37.8, 34.6, 34.8, 42.0, 48.5, 53.5, 57.9, 62.3, 66.6, 70.9], "energy_meV_per_formula_unit": [0.0, 5.9, 18.4, 24.3, 20.7, 11.9, 5.7, 11.7, 25.9, 43.7, 54.9, 60.8, 57.6, 46.0, 29.0, 20.8], "largest_force_left_eV_per_A": 0.06}}, "top": {"r²SCAN+rVV10": {"a_b_c_A": [5.256, 5.057, 5.058], "volume_per_cation_site_A3": 33.61, "by_element": {"Mo": {"coordination": 4.8, "bond_A": 1.888, "bader_charge_e": 2.83}, "Hf": {"coordination": 6.2, "bond_A": 2.109, "bader_charge_e": 2.73}, "Zr": {"coordination": 6.3, "bond_A": 2.128, "bader_charge_e": 2.69}, "O": {"coordination": 2.8, "bond_A": 2.071, "bader_charge_e": -1.28}}, "mean_anion_shifts_from_fluorite_A": {"tetragonal_along_a": 0.337, "polar_along_c": -0.113, "antipolar_along_c": -0.108}}, "gap_eV": {"r²SCAN+rVV10": 2.0, "HSE06": 2.96}}}, "with the layers changing roles": {"motion": "The spacer layers turn polar as the polar ones turn into spacers. Halfway is the Pbcn structure, or the tetragonal one where the antipolar shift vanishes.", "no_band_to_a_reversed_state": "In r²SCAN+rVV10 the reversed state relaxed to a structure nearer to the tetragonal phase. It ended 0.34 Å rms from the pure tetragonal phase, with 1 atom over 0.7 Å from its sites, and 27% of the way to the polar phase."}, "across the cation planes": {"motion": "The threefold oxygens go on through a plane of cations, by the Pbcm structure. That moves charge the opposite way to the other two routes.", "barrier_meV_per_formula_unit": {"r²SCAN+rVV10": 166.6, "r²SCAN": 187.6, "PBEsol": 164.3, "LDA": 156.5, "HSE06": 213.7}, "polarisation_uC_per_cm2": {"r²SCAN+rVV10": 83.4, "r²SCAN": 86.3, "PBEsol": 82.6, "LDA": 73.0}, "steepest_slope_as_a_field_there_and_back_MV_per_cm": {"r²SCAN+rVV10": [21.5, 21.5], "r²SCAN": [26.5, 26.3], "PBEsol": [23.6, 26.6], "LDA": [27.8, 27.4]}, "reversed_state's_energy_meV_per_formula_unit": {"r²SCAN+rVV10": -5.3, "r²SCAN": 1.2, "PBEsol": -3.5, "LDA": -5.5}, "r²SCAN+rVV10": {"anions'_mean_travel_against_the_cations_A": 0.867, "effective_charge_of_an_anion_over_that_travel_e": -2.06, "images": {"charge_switched_uC_per_cm2": [0.0, 6.7, 16.9, 27.9, 40.1, 54.7, 70.5, 80.1, 88.2, 92.5, 116.5, 134.6, 148.5, 158.1, 166.8], "energy_meV_per_formula_unit": [0.0, 3.9, 17.3, 46.0, 94.6, 154.3, 166.3, 165.2, 161.2, 157.6, 105.6, 52.6, 19.7, 2.5, -5.3], "largest_force_left_eV_per_A": 0.04}}, "top": {"r²SCAN+rVV10": {"a_b_c_A": [5.279, 4.933, 5.035], "volume_per_cation_site_A3": 32.78, "by_element": {"Mo": {"coordination": 5.2, "bond_A": 1.901, "bader_charge_e": 2.83}, "Hf": {"coordination": 6.3, "bond_A": 2.119, "bader_charge_e": 2.71}, "Zr": {"coordination": 6.2, "bond_A": 2.125, "bader_charge_e": 2.67}, "O": {"coordination": 2.8, "bond_A": 2.073, "bader_charge_e": -1.27}}, "mean_anion_shifts_from_fluorite_A": {"tetragonal_along_a": 0.377, "polar_along_c": 0.549, "antipolar_along_c": 0.56}}, "gap_eV": {"r²SCAN+rVV10": 1.63, "HSE06": 2.55}}}}, "easiest_uniform_route": {"r²SCAN+rVV10": "by the tetragonal structure", "r²SCAN": "by the tetragonal structure", "PBEsol": "by the tetragonal structure", "LDA": "by the tetragonal structure", "HSE06": "by the tetragonal structure"}, "lowest_free_path_found": {"search": "PET-MAD relaxed 8 paths, towards 2 reversed states. The one that was kept, by its r²SCAN+rVV10 top, began as the route by the tetragonal structure, taken as a moving front. It has 4 high summits in PET-MAD, of which r²SCAN+rVV10 refined 1.", "barrier_meV_per_formula_unit": {"r²SCAN+rVV10": 27.5, "r²SCAN": 34.7, "PBEsol": 25.2, "LDA": 21.9, "HSE06": 36.2}, "PET-MAD": {"deepest_well_on_the_way_under_both_polar_states_meV_per_formula_unit": 4}, "r²SCAN+rVV10": {"barrier_eV_per_cell": 0.88, "barrier_over_the_lowest_uniform_one": 0.45, "rows_of_oxygen_at_the_top": {"under a fifth of the way": 2, "on their way": 5, "over four fifths of the way": 1}}, "top": {"r²SCAN+rVV10": {"a_b_c_A": [5.268, 5.066, 5.062], "volume_per_cation_site_A3": 33.78, "by_element": {"Mo": {"coordination": 5.0, "bond_A": 1.872, "bader_charge_e": 2.85}, "Hf": {"coordination": 6.4, "bond_A": 2.125, "bader_charge_e": 2.73}, "Zr": {"coordination": 6.3, "bond_A": 2.127, "bader_charge_e": 2.69}, "O": {"coordination": 2.8, "bond_A": 2.069, "bader_charge_e": -1.28}}, "mean_anion_shifts_from_fluorite_A": {"tetragonal_along_a": 0.346, "polar_along_c": -0.023, "antipolar_along_c": 0.04}}, "gap_eV": {"r²SCAN+rVV10": 2.19, "HSE06": 3.16}}}, "changes": {"from": "Hf0.5Zr0.5O2, stress-free", "the barrier to uniform reversal by the tetragonal structure, in meV per formula unit": {"r²SCAN+rVV10": -1.1, "r²SCAN": 12.5, "PBEsol": 0.3, "LDA": -5.7, "HSE06": 19.0, "methods_agree_on_the_sign": "no"}, "the barrier to uniform reversal across the cation planes, in meV per formula unit": {"r²SCAN+rVV10": 18.4, "r²SCAN": 25.8, "PBEsol": 11.9, "LDA": 8.2, "HSE06": 32.2, "methods_agree_on_the_sign": "yes"}, "the barrier on the lowest free path found, in meV per formula unit": {"r²SCAN+rVV10": -29.3, "r²SCAN": -26.7, "PBEsol": -31.1, "LDA": -34.0, "methods_agree_on_the_sign": "yes", "note": "The two paths lead to different reversed states, by different routes, which the methods can rank differently."}, "the polarisation that reverses by the tetragonal structure, in μC/cm²": {"r²SCAN+rVV10": -18.4, "r²SCAN": -20.9, "PBEsol": -18.2, "LDA": -5.2, "methods_agree_on_the_sign": "yes"}, "the polarisation that reverses across the cation planes, in μC/cm²": {"r²SCAN+rVV10": 16.1, "r²SCAN": 17.8, "PBEsol": 15.6, "LDA": 6.3, "methods_agree_on_the_sign": "yes"}}, "r²SCAN+rVV10_structure_at_the_top_by_the_tetragonal_structure": {"cell_A": [[10.512, 0.0, 0.0], [0.0, 10.115, 0.0], [0.0, 0.0, 10.116]], "fractional_positions": {"Mo": "0.9849 0.0000 0.0228; 0.2533 0.5333 0.2711; 0.5232 0.4853 0.5225; 0.5140 0.7433 0.7767", "Hf": "0.9963 0.0047 0.4945; 0.9937 0.2478 0.7583; 0.0058 0.5137 0.5018; 0.2443 0.2501 0.5350; 0.2256 0.7733 0.5021; 0.5065 0.2369 0.7845; 0.4839 0.5020 0.0264; 0.5026 0.7504 0.2731; 0.7608 0.9961 0.7742; 0.7301 0.2438 0.0204; 0.7378 0.2274 0.5211; 0.7420 0.7409 0.0317", "Zr": "0.9990 0.2491 0.2524; 0.9843 0.5120 0.0277; 0.0077 0.7458 0.7634; 0.2626 0.0265 0.2764; 0.2501 0.0034 0.7668; 0.2463 0.2537 0.0310; 0.2477 0.4935 0.7648; 0.2457 0.7447 0.0127; 0.4847 0.0220 0.0482; 0.4875 0.0111 0.5185; 0.7444 0.0023 0.2764; 0.7602 0.5008 0.2681; 0.7766 0.4950 0.7647; 0.7484 0.7483 0.5078", "O": "0.1351 0.1194 0.1495; 0.1023 0.1586 0.4050; 0.1402 0.1291 0.6568; 0.0839 0.0985 0.9047; 0.0890 0.3614 0.1116; 0.2001 0.3931 0.3681; 0.0977 0.3763 0.6213; 0.1652 0.3361 0.8587; 0.1513 0.6106 0.1427; 0.1173 0.6251 0.3870; 0.1647 0.6353 0.6409; 0.1030 0.6102 0.8948; 0.0731 0.8755 0.0946; 0.1424 0.9068 0.3833; 0.0793 0.8721 0.6200; 0.1743 0.8463 0.8578; 0.3803 0.1493 0.1562; 0.3516 0.1319 0.4212; 0.3883 0.1350 0.6593; 0.3464 0.1131 0.9085; 0.3251 0.4159 0.1381; 0.4320 0.4395 0.3883; 0.3501 0.3961 0.6231; 0.4039 0.3712 0.8929; 0.3882 0.6455 0.1371; 0.3389 0.6594 0.3697; 0.4409 0.6216 0.6398; 0.3538 0.6279 0.8804; 0.3233 0.8987 0.1211; 0.3976 0.8922 0.3756; 0.3323 0.8888 0.6247; 0.4264 0.8633 0.8716; 0.6439 0.1137 0.1422; 0.6167 0.1072 0.4087; 0.6383 0.1016 0.6565; 0.5972 0.1050 0.9018; 0.5977 0.3700 0.0919; 0.6763 0.3873 0.4071; 0.5762 0.3348 0.6097; 0.6676 0.3445 0.8434; 0.6308 0.6186 0.1455; 0.5923 0.6233 0.3996; 0.6719 0.5824 0.6194; 0.5939 0.6077 0.8753; 0.5805 0.8625 0.1261; 0.6394 0.8612 0.3793; 0.5745 0.8381 0.6357; 0.6646 0.8376 0.8638; 0.8959 0.1223 0.1303; 0.8554 0.1478 0.3763; 0.8890 0.1062 0.6359; 0.8467 0.1417 0.8831; 0.8428 0.3704 0.1289; 0.9357 0.4024 0.3561; 0.8514 0.3557 0.6309; 0.9210 0.3947 0.8738; 0.8750 0.6283 0.1405; 0.8471 0.6176 0.4073; 0.9185 0.6067 0.6522; 0.8510 0.6410 0.8920; 0.8235 0.9028 0.1035; 0.8733 0.8943 0.3983; 0.8315 0.8492 0.6571; 0.9237 0.9012 0.8784"}}, "run_times": ["tighter r²SCAN+rVV10 relaxations of the phases in our DFT code, 15 runs (94 atoms): 51 to 447 s each on 8 vCPUs (AMD EPYC, Intel Xeon).", "one route's r²SCAN+rVV10 relaxations and elastic bands in our DFT code, with starts and steps from PET-MAD, 4 runs (94 atoms): 744 to 2,111 s each on 8 vCPUs (AMD EPYC, Intel Xeon).", "a search for paths with PET-MAD, and its r²SCAN+rVV10 saddles in our DFT code, 2 runs (94 atoms): 1,325 to 3,236 s each on 16 vCPUs (AMD EPYC 9755, Intel Xeon 6975P-C).", "r²SCAN+rVV10 single points in our DFT code, with a search for lower electronic states and Bader charges (94 atoms): 1,781 s on 16 vCPUs (AMD EPYC 9755).", "the phases, bands and saddle relaxed again in r²SCAN, in our DFT code, with steps from PET-MAD (94 atoms): 2,476 s on 8 vCPUs (AMD EPYC).", "tighter r²SCAN relaxations of the phases in our DFT code (94 atoms): 531 s on 8 vCPUs (Intel Xeon).", "r²SCAN single points in our DFT code, with a search for lower electronic states (94 atoms): 578 s on 16 vCPUs (AMD EPYC).", "the phases, bands and saddle relaxed again in PBEsol, in our DFT code, with steps from PET-MAD (94 atoms): 2,612 s on 8 vCPUs (Intel Xeon).", "tighter PBEsol relaxations of the phases in our DFT code (94 atoms): 334 s on 8 vCPUs (AMD EPYC).", "PBEsol single points in our DFT code, with a search for lower electronic states (94 atoms): 155 s on 16 vCPUs (AMD EPYC).", "the phases, bands and saddle relaxed again in LDA, in our DFT code, with steps from PET-MAD (94 atoms): 2,194 s on 8 vCPUs (AMD EPYC).", "tighter LDA relaxations of the phases in our DFT code (94 atoms): 443 s on 8 vCPUs (Intel Xeon).", "LDA single points in our DFT code, with a search for lower electronic states (94 atoms): 124 s on 16 vCPUs (AMD EPYC 9755).", "HSE06 single points in our DFT code, with a search for lower electronic states (94 atoms): 3,972 s on 16 vCPUs (Intel Xeon).", "r²SCAN+rVV10 single points in our DFT code, with a search for lower electronic states and Berry phases (94 atoms): 730 s on 16 vCPUs (AMD EPYC).", "r²SCAN single points in our DFT code, with a search for lower electronic states and Berry phases (94 atoms): 1,450 s on 16 vCPUs (AMD EPYC).", "PBEsol single points in our DFT code, with a search for lower electronic states and Berry phases (94 atoms): 772 s on 16 vCPUs (Intel Xeon).", "LDA single points in our DFT code, with a search for lower electronic states and Berry phases (94 atoms): 367 s on 16 vCPUs (AMD EPYC).", "r²SCAN+rVV10 single points in our DFT code, with a search for lower electronic states, 2 runs (94 atoms): 112 to 179 s each on 16 vCPUs (AMD EPYC 9R45, Intel Xeon 6975P-C)."]}